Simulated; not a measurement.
{"formula": "Ba2AgAl7", "space_group": "P-4m2", "property": "relaxed structure and formation energy", "method": {"name": "r²SCAN", "program": "dft", "known_error": "On alloys and other crystals with few anions or none in our tests, it missed measured formation enthalpies by 0.05 eV per atom and volumes by 1.5% on average. Its competing phases and elements may have used one too. Put on one zero, their energies agreed within 0.13 meV per atom in nine of ten, but about one magnetic run in fifty ended in another state."}, "notes": ["A learned potential took the relaxation's first steps, and DFT finished it. No distortion of lower symmetry was looked for, except any that an order of spins or orbitals brings, so the crystal may be unstable against one.", "The hull is built from a list of measured and predicted phases of these elements, in the same method. Most of those were relaxed by a learned potential and then loosely by DFT, which in a few left the potential's cell as it was.", "In our tests the cohesive energies of 22 transition metals missed by 0.4 eV per atom on average, and a compound carries its elements' errors in proportion.", "The states at the Fermi level are averaged over about 0.1 eV.", "A label such as Al1 counts that element's sites, in the structure's order.", "The formation energy is relative to bcc Ba, fcc Ag and fcc Al.", "Our list of phases has no other structure of this formula, so none was compared."], "structure": {"cell": {"a": 4.555, "c": 11.385}, "sites": [["Ba", "2g", 0, 0.5, 0.252], ["Ag", "1a", 0, 0, 0], ["Al", "1b", 0.5, 0.5, 0], ["Al", "1c", 0.5, 0.5, 0.5], ["Al", "1d", 0, 0, 0.5], ["Al", "2g", 0, 0.5, 0.6323], ["Al", "2g", 0, 0.5, 0.8731]], "relaxed_in": "r²SCAN", "before_relaxation": {"source": "a calculated one from the Alexandria database", "space_group": "P-4m2", "cell": {"a": 4.558, "c": 11.434}, "sites": [["Ba", "2g", 0, 0.5, 0.253], ["Ag", "1a", 0, 0, 0], ["Al", "1b", 0.5, 0.5, 0], ["Al", "1c", 0.5, 0.5, 0.5], ["Al", "1d", 0, 0, 0.5], ["Al", "2g", 0, 0.5, 0.6327], ["Al", "2g", 0, 0.5, 0.8714]]}}, "values": {"formation_energy_eV_per_atom": -0.268, "energy_above_hull_meV_per_atom": 20, "cohesive_energy_eV_per_atom": 3.48, "band_gap_eV": 0.0, "states_at_fermi_level_per_eV_per_atom": 0.35, "unenhanced_sommerfeld_coefficient_mJ_per_K2_per_mol_of_atoms": 0.84, "density_g_per_cm3": 4.02, "volume_Å3_per_atom": 23.62, "magnetic_order": "none", "dimensions_of_bonding": 3, "is_polar": false, "nearest_neighbours_Å": {"Ag–Al": 2.7, "Al–Al": 2.7, "Ba–Al": 3.48}, "neighbours": {"Ba": "14 Al at 3.48 to 3.66 Å and 2 Ag at 3.66 Å", "Ag": "8 Al (4 at 2.70 and 4 at 3.22 Å) and 4 Ba at 3.66 Å [distorted cuboctahedron]", "Al1": "4 Al at 2.70 Å, 4 Ag at 3.22 Å and 4 Ba at 3.66 Å [distorted cuboctahedron]", "Al2 and Al3": "8 Al (4 at 2.73 and 4 at 3.22 Å) and 4 Ba at 3.63 Å [distorted cuboctahedron]", "Al4": "5 Al (4 at 2.73 and 1 at 2.74 Å) and 4 Ba at 3.48 Å", "Al5": "2 Ag at 2.70 Å, 3 Al (2 at 2.70 and 1 at 2.74 Å) and 4 Ba at 3.52 Å"}, "lowest_mixture_of_other_formulas": [{"formula": "BaAl4", "space_group": "I4/mmm", "share_of_atoms": 0.705, "formation_energy_eV_per_atom": -0.28, "structure_is_from": "the Materials Project"}, {"formula": "Ba2Ag5Al5", "space_group": "Amm2", "share_of_atoms": 0.24, "formation_energy_eV_per_atom": -0.306, "structure_is_from": "the Materials Project"}, {"formula": "Ba21Al40", "space_group": "P31m", "share_of_atoms": 0.056, "formation_energy_eV_per_atom": -0.298, "structure_is_from": "the Materials Project"}], "energy_above_that_mixture_meV_per_atom": 20}, "notes_on_the_results": {"notes": ["The relaxed crystal is itself among the listed phases, one from Alexandria.", "No moments survive from a start with parallel spins."]}, "run_times": {"relaxation_and_ground_state": ["The learned potential PET-MAD, first guess at the structure, which DFT may not use (10 atoms): 11 s on 4 vCPUs (Intel Xeon).", "r²SCAN single point, 4 runs (10 atoms): from 10 s (128 k-points, light settings) to 17 s (128 k-points, spin-polarised, light settings) on 4 vCPUs (AMD EPYC), summing to 55 s.", "r²SCAN relaxation (10 atoms, 192 k-points, 5 steps): 9 s on 16 vCPUs (AMD EPYC).", "r²SCAN single point with band energies (10 atoms, 196 k-points, bands at 93 k-points): 11 s on 16 vCPUs (AMD EPYC).", "Together these used 9.7 vCPU-minutes."]}}